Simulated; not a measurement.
{"material": "amorphous Zr₀.₉Hf₀.₁O₁.₇₁N₀.₁₉ on AlGaAs₂", "family": "amorphous insulators on silicon, germanium and other cubic channels", "design": {"channel": "AlGaAs2", "host": "Zr", "guest": "Hf", "share": 0.1, "nitrogen": 0.1}, "what": "one periodic stack of amorphous Zr₀.₉Hf₀.₁O₁.₇₁N₀.₁₉ and AlGaAs₂(001), with two interfaces", "formula": "Al24Ga24Hf4Zr40As40N10O85", "method": "A stack is periodic, with two abrupt interfaces on AlGaAs₂(001), and has no native oxide, interlayer, hydrogen or fixed charge. Both of the channel's faces end in Al and Ga. The insulator has just enough extra anions to take the electrons of the faces' cut bonds. The channel is an unstrained, ordered cell of eight atoms, and not a random alloy. The insulator was melted and quenched between the faces by the learned potential PET-MAD, with every mass set to 25 u, under restraints that keep the channel whole, its back bonds free of anions, the anions apart and the film unpolarised. Then r²SCAN relaxed it for up to about eight steps at one k-point, with the channel's inner planes held, and lined up the two sides by the potentials at their atoms. The insulator's edges are medians over 6 cells of the glass alone, which PET-MAD quenched and r²SCAN relaxed. They are from PBE0 with 1/ε∞ of exact exchange, in one snapshot of PET-MAD's zero-point and 300 K vibrations. The channel's edges are HSE06's at r²SCAN's lattice, with the valence edge raised as spin–orbit coupling raises r²SCAN's. The code is our DFT code, but for the channel's lattice and spin–orbit shift and the glass's ε∞, which are VASP's.", "check_against_measurements": {"summary": "This method failed its check, against internal photoemission from one group on 12 channels and photoemission from seven groups on silicon. Between channels, a change in the insulator's conduction edge over the channel's valence edge was 0.68 eV off (root mean square), where 0.5 was allowed and predicting no change gives 0.70. A change of insulator was 0.69 eV off for electrons, against 0.64, and 0.87 for holes, against 0.92. Without silica, both were about twice as far off as predicting no change. Against internal photoemission, the conduction edges of insulators other than silica lay 0.5 eV too low on silicon, on average, and 0.5 eV too high on germanium. Barriers for holes were 0.7 eV too high on average, and Al₂O₃'s and HfO₂'s on silicon 0.9 to 2.3 eV too high. Nine of the alloy channels weren't compared, SiGe among them. The channel's gap, which the barrier for electrons subtracts, is unchecked, as are the density, the permittivity and the bonds.", "properties": {}}, "caveats": ["The potential feels no long-range field, and it sets where the ions near the interface end up, and so the interface's dipole. Melting eight pairs again in r²SCAN moved their mean barriers by up to 0.7 eV, and the standard errors leave that out.", "A stack has a gap if r²SCAN gives it over 0.3 eV at its one k-point. The others are averaged in, and the mean is unsound if they are the majority.", "By our own rule, a cell is partly crystallised if its cations' strongest Bragg peak is over half a perfect crystal's. Glassy ones have 0.15 to 0.4 of it, and some lie between.", "The hybrid's gaps of these glasses can miss those of real films by about 2 eV either way. Silica's is 9.9 eV against a measured 8.9 (Afanas'ev and Stesmans, 2000)."], "this_stack": {"electron_barrier_ev": 0.635, "hole_barrier_ev": 2.349, "r2scan_gap_at_one_k_point_ev": 2.039}, "mean_of_all_stacks": {"electron_barrier_ev": 0.636, "hole_barrier_ev": 2.348, "percent_with_a_gap": 100.0}, "partly_crystallised": false, "strongest_bragg_peak_of_the_cations": 0.173, "mean_atom_of_the_channel_faces": {"bonds_to_insulator_anions": 2.062, "bonds_to_insulator_cations": 0.312, "bonds_along_the_face": 0.0, "share_with_under_four_bonds": 0.062}, "largest_force_left_ev_angstrom": 0.042, "quench_ps": 13.8, "structure_from_learned_potential": {"lattice_angstrom": [[11.347, 0.0, 0.0], [0.0, 11.347, 0.0], [0.0, 0.0, 30.16]], "sites_fractional": [["Al", 0.9783, 0.9732, 0.4736], ["Ga", 0.2823, 0.252, 0.4668], ["Al", 0.0158, 0.5098, 0.4747], ["Ga", 0.2347, 0.7114, 0.4686], ["Al", 0.5145, 0.0015, 0.4742], ["Ga", 0.7096, 0.2181, 0.4771], ["Al", 0.4726, 0.4836, 0.4786], ["Ga", 0.7885, 0.7827, 0.4603], ["As", 0.1305, 0.3715, 0.4269], ["As", 0.3881, 0.1154, 0.4217], ["As", 0.1272, 0.87, 0.4268], ["As", 0.3796, 0.6142, 0.4236], ["As", 0.6173, 0.3735, 0.4286], ["As", 0.8734, 0.1266, 0.4296], ["As", 0.6264, 0.8745, 0.4228], ["As", 0.8798, 0.6166, 0.4238], ["Al", 0.9991, 0.2485, 0.3794], ["Ga", 0.2488, 0.9969, 0.3777], ["Al", 0.0024, 0.7493, 0.3768], ["Ga", 0.248, 0.4947, 0.3762], ["Al", 0.5025, 0.2519, 0.3765], ["Ga", 0.7533, 0.0045, 0.3773], ["Al", 0.5013, 0.7483, 0.3768], ["Ga", 0.7461, 0.4949, 0.3784], ["As", 0.1246, 0.125, 0.3292], ["As", 0.3754, 0.375, 0.3292], ["As", 0.1246, 0.625, 0.3292], ["As", 0.3754, 0.875, 0.3292], ["As", 0.6246, 0.125, 0.3292], ["As", 0.8754, 0.375, 0.3292], ["As", 0.6246, 0.625, 0.3292], ["As", 0.8754, 0.875, 0.3292], ["Al", 0.0, 0.0, 0.2822], ["Ga", 0.25, 0.25, 0.2822], ["Al", 0.0, 0.5, 0.2822], ["Ga", 0.25, 0.75, 0.2822], ["Al", 0.5, 0.0, 0.2822], ["Ga", 0.75, 0.25, 0.2822], ["Al", 0.5, 0.5, 0.2822], ["Ga", 0.75, 0.75, 0.2822], ["As", 0.1246, 0.375, 0.2351], ["As", 0.3754, 0.125, 0.2351], ["As", 0.1246, 0.875, 0.2351], ["As", 0.3754, 0.625, 0.2351], ["As", 0.6246, 0.375, 0.2351], ["As", 0.8754, 0.125, 0.2351], ["As", 0.6246, 0.875, 0.2351], ["As", 0.8754, 0.625, 0.2351], ["Al", 0.0, 0.25, 0.1881], ["Ga", 0.25, 0.0, 0.1881], ["Al", 0.0, 0.75, 0.1881], ["Ga", 0.25, 0.5, 0.1881], ["Al", 0.5, 0.25, 0.1881], ["Ga", 0.75, 0.0, 0.1881], ["Al", 0.5, 0.75, 0.1881], ["Ga", 0.75, 0.5, 0.1881], ["As", 0.1246, 0.125, 0.1411], ["As", 0.3754, 0.375, 0.1411], ["As", 0.1246, 0.625, 0.1411], ["As", 0.3754, 0.875, 0.1411], ["As", 0.6246, 0.125, 0.1411], ["As", 0.8754, 0.375, 0.1411], ["As", 0.6246, 0.625, 0.1411], ["As", 0.8754, 0.875, 0.1411], ["Al", 0.9961, 0.0068, 0.0947], ["Ga", 0.2419, 0.2529, 0.0928], ["Al", 0.9926, 0.5067, 0.0899], ["Ga", 0.251, 0.7491, 0.0931], ["Al", 0.4978, 0.0015, 0.0957], ["Ga", 0.7501, 0.2524, 0.0957], ["Al", 0.504, 0.4998, 0.0924], ["Ga", 0.7486, 0.7459, 0.0909], ["As", 0.1117, 0.3772, 0.0406], ["As", 0.3669, 0.1193, 0.0499], ["As", 0.1138, 0.8712, 0.0498], ["As", 0.3896, 0.638, 0.0435], ["As", 0.6181, 0.3591, 0.0479], ["As", 0.8918, 0.1543, 0.0496], ["As", 0.6201, 0.8823, 0.0475], ["As", 0.8667, 0.6248, 0.0365], ["Al", 0.9701, 0.2987, 0.9796], ["Ga", 0.244, 0.99, 0.004], ["Al", 0.9738, 0.7912, 0.9947], ["Ga", 0.2706, 0.4888, 0.0064], ["Al", 0.4717, 0.2425, 0.9968], ["Ga", 0.7714, 0.0139, 0.0142], ["Al", 0.476, 0.8006, 0.9919], ["Ga", 0.7375, 0.4689, 0.9941], ["Zr", 0.2301, 0.8465, 0.9174], ["O", 0.6027, 0.215, 0.6923], ["O", 0.2131, 0.41, 0.8374], ["O", 0.865, 0.9114, 0.8897], ["O", 0.7932, 0.5127, 0.6766], ["Zr", 0.9402, 0.8842, 0.5638], ["O", 0.3348, 0.7382, 0.8806], ["O", 0.1749, 0.7936, 0.6996], ["Zr", 0.8858, 0.0774, 0.7363], ["O", 0.8257, 0.6452, 0.8371], ["Zr", 0.0502, 0.9111, 0.6764], ["O", 0.0567, 0.5968, 0.883], ["Zr", 0.4614, 0.4451, 0.9363], ["O", 0.6124, 0.975, 0.884], ["O", 0.2348, 0.2975, 0.7484], ["O", 0.2552, 0.1832, 0.8382], ["O", 0.7374, 0.1766, 0.8745], ["O", 0.1937, 0.6889, 0.7955], ["O", 0.0004, 0.7125, 0.5842], ["N", 0.1491, 0.1863, 0.6089], ["Zr", 0.8374, 0.4025, 0.5647], ["Zr", 0.9954, 0.0138, 0.9261], ["Hf", 0.3475, 0.718, 0.6771], ["Zr", 0.8864, 0.2786, 0.8905], ["O", 0.9949, 0.4018, 0.7586], ["O", 0.8184, 0.8322, 0.6056], ["O", 0.2809, 0.5303, 0.9433], ["O", 0.2215, 0.185, 0.5193], ["O", 0.1094, 0.62, 0.4953], ["O", 0.4942, 0.6183, 0.659], ["O", 0.3468, 0.9721, 0.8828], ["N", 0.8734, 0.9129, 0.9788], ["O", 0.56, 0.1866, 0.602], ["N", 0.6722, 0.7078, 0.748], ["N", 0.078, 0.0865, 0.6909], ["Zr", 0.8773, 0.6588, 0.6346], ["N", 0.1777, 0.0323, 0.9466], ["O", 0.3235, 0.3694, 0.6696], ["Zr", 0.2985, 0.1402, 0.9091], ["O", 0.9777, 0.3574, 0.84], ["Zr", 0.3816, 0.833, 0.5578], ["O", 0.742, 0.4289, 0.7611], ["O", 0.7521, 0.9277, 0.7339], ["O", 0.3843, 0.3109, 0.5894], ["O", 0.5453, 0.0432, 0.7857], ["O", 0.9289, 0.6309, 0.7606], ["Zr", 0.6973, 0.5784, 0.8865], ["O", 0.4204, 0.7313, 0.7403], ["N", 0.8759, 0.8661, 0.4999], ["O", 0.9449, 0.4323, 0.5161], ["O", 0.0126, 0.5538, 0.6628], ["Zr", 0.8163, 0.7957, 0.7791], ["O", 0.5522, 0.9161, 0.6915], ["O", 0.1973, 0.8503, 0.5619], ["O", 0.5443, 0.5057, 0.5308], ["O", 0.801, 0.704, 0.9187], ["O", 0.0217, 0.1434, 0.7795], ["Zr", 0.6433, 0.5825, 0.7038], ["O", 0.6779, 0.861, 0.8153], ["O", 0.3106, 0.6853, 0.5249], ["O", 0.9993, 0.9046, 0.7463], ["N", 0.7165, 0.2871, 0.5393], ["Zr", 0.3576, 0.4284, 0.7366], ["O", 0.5652, 0.2962, 0.9496], ["O", 0.0531, 0.9714, 0.612], ["O", 0.383, 0.8518, 0.6358], ["O", 0.9871, 0.7986, 0.8158], ["O", 0.4671, 0.2908, 0.7803], ["Zr", 0.533, 0.3316, 0.5509], ["Zr", 0.5964, 0.6049, 0.5981], ["Hf", 0.9567, 0.7408, 0.8801], ["O", 0.87, 0.0102, 0.6696], ["Hf", 0.5916, 0.1437, 0.9156], ["O", 0.3925, 0.5097, 0.7954], ["N", 0.1587, 0.473, 0.5827], ["O", 0.5659, 0.6681, 0.8591], ["Zr", 0.2066, 0.204, 0.6789], ["O", 0.8423, 0.3769, 0.9603], ["N", 0.6141, 0.0969, 0.505], ["Zr", 0.3877, 0.3387, 0.8395], ["Zr", 0.5591, 0.8583, 0.7566], ["O", 0.906, 0.3169, 0.6159], ["O", 0.8621, 0.0756, 0.582], ["O", 0.0467, 0.0123, 0.5235], ["O", 0.0529, 0.3484, 0.9291], ["O", 0.3384, 0.8609, 0.9744], ["O", 0.6817, 0.0487, 0.9613], ["O", 0.7747, 0.5646, 0.5839], ["O", 0.4215, 0.9067, 0.5019], ["Zr", 0.4902, 0.3025, 0.6515], ["Zr", 0.048, 0.9858, 0.8173], ["O", 0.4312, 0.1272, 0.953], ["O", 0.9295, 0.1699, 0.9475], ["Zr", 0.8703, 0.4843, 0.8031], ["Zr", 0.4683, 0.0095, 0.6383], ["Zr", 0.5009, 0.8261, 0.8744], ["O", 0.0571, 0.7828, 0.9438], ["O", 0.3905, 0.3576, 0.4988], ["Zr", 0.9274, 0.3995, 0.6953], ["O", 0.2472, 0.6541, 0.6257], ["Zr", 0.3604, 0.6856, 0.804], ["Zr", 0.6903, 0.1035, 0.5671], ["O", 0.2636, 0.5645, 0.71], ["O", 0.2154, 0.9804, 0.7946], ["Zr", 0.737, 0.8789, 0.9344], ["O", 0.7501, 0.1699, 0.774], ["O", 0.6368, 0.9777, 0.6152], ["N", 0.4354, 0.8554, 0.8114], ["O", 0.579, 0.4198, 0.6107], ["Zr", 0.7296, 0.8858, 0.6645], ["O", 0.364, 0.0159, 0.5806], ["O", 0.5293, 0.4264, 0.7113], ["O", 0.6272, 0.5289, 0.9485], ["O", 0.3861, 0.3724, 0.9935], ["O", 0.8784, 0.2282, 0.6959], ["Zr", 0.1616, 0.6502, 0.5633], ["Zr", 0.1779, 0.4946, 0.6508], ["O", 0.3205, 0.3239, 0.9075], ["Zr", 0.702, 0.0434, 0.8229], ["O", 0.7798, 0.4298, 0.8641], ["Zr", 0.1852, 0.0361, 0.5651], ["Zr", 0.0718, 0.7326, 0.7538], ["O", 0.5065, 0.4353, 0.8734], ["Zr", 0.2229, 0.3113, 0.5676], ["O", 0.5629, 0.7983, 0.943], ["O", 0.5303, 0.7399, 0.5705], ["O", 0.3786, 0.1416, 0.6685], ["O", 0.8618, 0.989, 0.8023], ["Zr", 0.373, 0.0324, 0.8167], ["Zr", 0.6267, 0.2836, 0.7501], ["Hf", 0.9626, 0.1486, 0.6336], ["O", 0.0956, 0.8994, 0.8765], ["O", 0.9154, 0.7804, 0.6817], ["O", 0.9979, 0.1173, 0.8691], ["O", 0.0906, 0.3438, 0.6754], ["O", 0.6953, 0.701, 0.6513], ["Zr", 0.1593, 0.461, 0.899], ["O", 0.4669, 0.1688, 0.8643], ["Zr", 0.1091, 0.2875, 0.7977]]}, "structure_after_r2scan": {"lattice_angstrom": [[11.347, 0.0, 0.0], [0.0, 11.347, 0.0], [0.0, 0.0, 30.16]], "sites_fractional": [["Al", 0.9786, 0.9753, 0.4726], ["Ga", 0.2823, 0.2531, 0.4664], ["Al", 0.016, 0.5108, 0.4742], ["Ga", 0.2337, 0.7139, 0.4684], ["Al", 0.5129, 0.0034, 0.4737], ["Ga", 0.7092, 0.2202, 0.4765], ["Al", 0.4754, 0.4842, 0.4764], ["Ga", 0.7875, 0.7822, 0.4603], ["As", 0.1313, 0.3726, 0.4269], ["As", 0.3861, 0.116, 0.4213], ["As", 0.1272, 0.8707, 0.4264], ["As", 0.3786, 0.6168, 0.4234], ["As", 0.6189, 0.374, 0.4275], ["As", 0.8722, 0.1287, 0.4294], ["As", 0.6259, 0.8748, 0.4229], ["As", 0.8787, 0.6166, 0.4238], ["Al", 0.9993, 0.2492, 0.3792], ["Ga", 0.2487, 0.997, 0.3771], ["Al", 0.002, 0.7494, 0.3768], ["Ga", 0.2487, 0.4957, 0.3761], ["Al", 0.5018, 0.2517, 0.3763], ["Ga", 0.7534, 0.0045, 0.3773], ["Al", 0.5012, 0.7491, 0.3766], ["Ga", 0.7465, 0.4955, 0.3777], ["As", 0.1246, 0.125, 0.3292], ["As", 0.3754, 0.375, 0.3292], ["As", 0.1246, 0.625, 0.3292], ["As", 0.3754, 0.875, 0.3292], ["As", 0.6246, 0.125, 0.3292], ["As", 0.8754, 0.375, 0.3292], ["As", 0.6246, 0.625, 0.3292], ["As", 0.8754, 0.875, 0.3292], ["Al", 0.0, 0.0, 0.2822], ["Ga", 0.25, 0.25, 0.2822], ["Al", 0.0, 0.5, 0.2822], ["Ga", 0.25, 0.75, 0.2822], ["Al", 0.5, 0.0, 0.2822], ["Ga", 0.75, 0.25, 0.2822], ["Al", 0.5, 0.5, 0.2822], ["Ga", 0.75, 0.75, 0.2822], ["As", 0.1246, 0.375, 0.2351], ["As", 0.3754, 0.125, 0.2351], ["As", 0.1246, 0.875, 0.2351], ["As", 0.3754, 0.625, 0.2351], ["As", 0.6246, 0.375, 0.2351], ["As", 0.8754, 0.125, 0.2351], ["As", 0.6246, 0.875, 0.2351], ["As", 0.8754, 0.625, 0.2351], ["Al", 0.0, 0.25, 0.1881], ["Ga", 0.25, 0.0, 0.1881], ["Al", 0.0, 0.75, 0.1881], ["Ga", 0.25, 0.5, 0.1881], ["Al", 0.5, 0.25, 0.1881], ["Ga", 0.75, 0.0, 0.1881], ["Al", 0.5, 0.75, 0.1881], ["Ga", 0.75, 0.5, 0.1881], ["As", 0.1246, 0.125, 0.1411], ["As", 0.3754, 0.375, 0.1411], ["As", 0.1246, 0.625, 0.1411], ["As", 0.3754, 0.875, 0.1411], ["As", 0.6246, 0.125, 0.1411], ["As", 0.8754, 0.375, 0.1411], ["As", 0.6246, 0.625, 0.1411], ["As", 0.8754, 0.875, 0.1411], ["Al", 0.9962, 0.0072, 0.0942], ["Ga", 0.2417, 0.2536, 0.0929], ["Al", 0.992, 0.5073, 0.0894], ["Ga", 0.2505, 0.7497, 0.0933], ["Al", 0.4976, 0.0019, 0.0954], ["Ga", 0.7499, 0.253, 0.0954], ["Al", 0.5039, 0.5, 0.0918], ["Ga", 0.748, 0.7467, 0.0909], ["As", 0.1114, 0.3774, 0.0397], ["As", 0.3676, 0.1217, 0.0496], ["As", 0.1146, 0.8718, 0.0488], ["As", 0.3892, 0.6397, 0.0429], ["As", 0.6186, 0.36, 0.0464], ["As", 0.8924, 0.1559, 0.0487], ["As", 0.6208, 0.8831, 0.0469], ["As", 0.8654, 0.627, 0.0355], ["Al", 0.9694, 0.3025, 0.9783], ["Ga", 0.2459, 0.9926, 0.0039], ["Al", 0.9734, 0.7936, 0.994], ["Ga", 0.2706, 0.49, 0.0058], ["Al", 0.4723, 0.2445, 0.9958], ["Ga", 0.771, 0.0156, 0.0135], ["Al", 0.4768, 0.8012, 0.9917], ["Ga", 0.7357, 0.4726, 0.9917], ["Zr", 0.2256, 0.8492, 0.9184], ["O", 0.5994, 0.2187, 0.6908], ["O", 0.2118, 0.4089, 0.8362], ["O", 0.867, 0.9147, 0.8887], ["O", 0.7879, 0.5175, 0.6744], ["Zr", 0.9389, 0.8872, 0.5625], ["O", 0.3315, 0.7426, 0.8815], ["O", 0.1736, 0.7991, 0.7001], ["Zr", 0.8866, 0.0833, 0.7351], ["O", 0.8243, 0.651, 0.8348], ["Zr", 0.0455, 0.9131, 0.6761], ["O", 0.0544, 0.5987, 0.8815], ["Zr", 0.4603, 0.4464, 0.9353], ["O", 0.6148, 0.9766, 0.8828], ["O", 0.2341, 0.3016, 0.7472], ["O", 0.2589, 0.1815, 0.8386], ["O", 0.7377, 0.1819, 0.8738], ["O", 0.2055, 0.6881, 0.7978], ["O", 0.9973, 0.7155, 0.5824], ["N", 0.1445, 0.19, 0.6085], ["Zr", 0.8362, 0.4045, 0.5634], ["Zr", 0.9945, 0.0192, 0.9258], ["Hf", 0.3469, 0.7209, 0.677], ["Zr", 0.8834, 0.2864, 0.8899], ["O", 0.9932, 0.4062, 0.7568], ["O", 0.8138, 0.837, 0.6027], ["O", 0.28, 0.5321, 0.9425], ["O", 0.2199, 0.1872, 0.5188], ["O", 0.1087, 0.6218, 0.4947], ["O", 0.4897, 0.6219, 0.6567], ["O", 0.3491, 0.9747, 0.8826], ["N", 0.8744, 0.9163, 0.9774], ["O", 0.558, 0.1907, 0.6008], ["N", 0.6809, 0.7178, 0.7434], ["N", 0.0746, 0.0891, 0.6904], ["Zr", 0.873, 0.6627, 0.6316], ["N", 0.178, 0.0351, 0.9465], ["O", 0.321, 0.374, 0.6684], ["Zr", 0.2988, 0.1432, 0.9082], ["O", 0.9739, 0.3628, 0.8387], ["Zr", 0.3805, 0.8365, 0.5573], ["O", 0.7433, 0.435, 0.7596], ["O", 0.7536, 0.9388, 0.7322], ["O", 0.3807, 0.3124, 0.5878], ["O", 0.5467, 0.0466, 0.7846], ["O", 0.94, 0.6377, 0.7601], ["Zr", 0.6902, 0.584, 0.8832], ["O", 0.4271, 0.7296, 0.7404], ["N", 0.8763, 0.8689, 0.4985], ["O", 0.9467, 0.4314, 0.5155], ["O", 0.0069, 0.5571, 0.6601], ["Zr", 0.825, 0.8049, 0.7753], ["O", 0.552, 0.9216, 0.691], ["O", 0.1952, 0.8531, 0.561], ["O", 0.5439, 0.5072, 0.5291], ["O", 0.7964, 0.7073, 0.9162], ["O", 0.0252, 0.148, 0.7783], ["Zr", 0.6401, 0.5897, 0.7014], ["O", 0.6857, 0.8665, 0.812], ["O", 0.3092, 0.6885, 0.5246], ["O", 0.9945, 0.904, 0.7449], ["N", 0.7149, 0.2897, 0.5382], ["Zr", 0.3568, 0.4321, 0.7355], ["O", 0.5661, 0.2993, 0.9487], ["O", 0.0516, 0.9734, 0.6113], ["O", 0.3826, 0.8547, 0.6357], ["O", 0.9921, 0.8051, 0.8161], ["O", 0.4678, 0.2925, 0.7787], ["Zr", 0.529, 0.3328, 0.5495], ["Zr", 0.5933, 0.6063, 0.5953], ["Hf", 0.954, 0.7421, 0.8791], ["O", 0.8687, 0.0155, 0.6682], ["Hf", 0.5925, 0.1465, 0.9148], ["O", 0.393, 0.5082, 0.7947], ["N", 0.1574, 0.4768, 0.5826], ["O", 0.5547, 0.6743, 0.8564], ["Zr", 0.2035, 0.2074, 0.6786], ["O", 0.8415, 0.3806, 0.9582], ["N", 0.6111, 0.1004, 0.5042], ["Zr", 0.3884, 0.3393, 0.8381], ["Zr", 0.564, 0.8631, 0.7562], ["O", 0.9023, 0.3238, 0.6166], ["O", 0.8611, 0.0832, 0.5807], ["O", 0.0462, 0.0148, 0.5224], ["O", 0.0525, 0.3535, 0.9282], ["O", 0.3397, 0.8632, 0.9741], ["O", 0.6819, 0.0506, 0.9603], ["O", 0.7728, 0.567, 0.5815], ["O", 0.419, 0.9099, 0.5013], ["Zr", 0.487, 0.3066, 0.6501], ["Zr", 0.048, 0.9939, 0.818], ["O", 0.432, 0.1299, 0.9523], ["O", 0.9283, 0.1747, 0.9466], ["Zr", 0.8702, 0.4909, 0.8016], ["Zr", 0.4675, 0.0131, 0.6382], ["Zr", 0.4928, 0.8341, 0.8768], ["O", 0.0553, 0.7826, 0.9429], ["O", 0.3937, 0.3577, 0.4966], ["Zr", 0.9231, 0.405, 0.6925], ["O", 0.2448, 0.659, 0.6257], ["Zr", 0.3731, 0.6856, 0.8064], ["Zr", 0.688, 0.1057, 0.5663], ["O", 0.2613, 0.5683, 0.7094], ["O", 0.2147, 0.9802, 0.7939], ["Zr", 0.7375, 0.8817, 0.933], ["O", 0.7501, 0.1752, 0.7727], ["O", 0.6348, 0.9818, 0.6144], ["N", 0.4398, 0.8597, 0.8115], ["O", 0.5738, 0.4229, 0.6089], ["Zr", 0.7299, 0.8875, 0.6636], ["O", 0.3621, 0.0185, 0.5803], ["O", 0.5281, 0.431, 0.7098], ["O", 0.6265, 0.5324, 0.9457], ["O", 0.3849, 0.373, 0.9921], ["O", 0.8765, 0.233, 0.6948], ["Zr", 0.1602, 0.6534, 0.5626], ["Zr", 0.1749, 0.4999, 0.6505], ["O", 0.3212, 0.3268, 0.906], ["Zr", 0.7033, 0.0471, 0.8216], ["O", 0.7765, 0.4369, 0.8625], ["Zr", 0.1832, 0.0377, 0.5647], ["Zr", 0.0842, 0.7383, 0.7573], ["O", 0.5053, 0.439, 0.872], ["Zr", 0.2181, 0.3138, 0.5668], ["O", 0.5634, 0.8009, 0.9425], ["O", 0.5284, 0.7422, 0.5683], ["O", 0.3751, 0.1457, 0.6675], ["O", 0.8654, 0.9968, 0.8013], ["Zr", 0.373, 0.0346, 0.8157], ["Zr", 0.6268, 0.2879, 0.7483], ["Hf", 0.9585, 0.1535, 0.6327], ["O", 0.0974, 0.9075, 0.8769], ["O", 0.904, 0.7874, 0.6784], ["O", 0.997, 0.1223, 0.8686], ["O", 0.0886, 0.3482, 0.6749], ["O", 0.6903, 0.704, 0.6477], ["Zr", 0.1597, 0.4641, 0.898], ["O", 0.4699, 0.1713, 0.8633], ["Zr", 0.1037, 0.2976, 0.7951]]}, "definitions": "The barrier for holes is the channel's valence edge less the insulator's, and that for electrons is the insulator's conduction edge less the channel's. By our own rule, the glass's valence edge passes over one filled level for every 20 anions, which in oxides usually puts it 0.2 to 0.7 eV under the highest, and with nitrogen can put it further. Its conduction edge passes over up to as many empty levels that are spread over fewer than ten atoms.", "run_times": ["r²SCAN and HSE06 on the channel's crystal in our DFT code (8 atoms): 41 s on 16 vCPUs (AMD EPYC).", "melt, quench and vibrations of the glass with PET-MAD, 6 runs (99 atoms): 1,771 to 2,598 s each on 4 vCPUs (AMD EPYC).", "r²SCAN relaxation of the glass in our DFT code, 6 runs (99 atoms): 144 to 706 s each on 16 vCPUs (AMD EPYC, Intel Xeon).", "levels of the glass in our DFT code, once with HSE06 and twice with dielectric-dependent PBE0, 6 runs (99 atoms): 232 to 446 s each on 16 vCPUs (AMD EPYC, Intel Xeon).", "melt and quench of the insulator on the channel with PET-MAD, 10 runs (227 atoms): 997 to 1,255 s each on 16 vCPUs (AMD EPYC).", "r²SCAN relaxation of the stack in our DFT code, 10 runs (227 atoms): 171 to 513 s each on 16 vCPUs (AMD EPYC, Intel Xeon)."]}